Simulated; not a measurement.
{"reaction": "Si(NMe2)2 → Si(NMe2) + NMe2", "what": "Loss of NMe2 from bis(dimethylamido)silicon as a radical, in the gas", "ligands": {"NMe2": "dimethylamido"}, "about": "Each species is calculated as one uncharged molecule in vacuum, in its lowest form found, whatever its form in a real solid, liquid or vapour. Molecules are chosen to fill series, and some have never been made.", "series": ["Loss of NMe2 from M(NMe2)2 as a radical, in the gas", "Loss of X from SiX2 as a radical, in the gas", "Loss of NMe2 from Si(NMe2)ₙ as a radical, in the gas"], "method": {"program": "The DFT code, in Gaussian basis sets, with all electrons and scalar relativity (X2C).", "structures": "Shapes, conformers and spins were searched with the learned potential OrbMol-v2. The lowest few of each spin were then relaxed in PBE0-D3(BJ), which also gave the harmonic vibrations. That used x2c-TZVPPall on C and H, and the energies' basis on other atoms.", "energies": "Single points on those structures, each with a search for lower electronic states, in x2c-TZVPPall (quadruple zeta from K on) with added diffuse functions, and with no counterpoise correction. Open shells are unrestricted, and so is a singlet where that lowers it. Each species has the spin that is lowest in ωB97M-V, which is the main method. ωB97M(2) is a double hybrid.", "CCSD(T)": "On restricted Hartree–Fock orbitals, in x2c-TZVPPall, plus MP2's change on going to x2c-QZVPPall with added diffuse functions. Hf to Hg instead have cc-pwCVTZ-PP and cc-pwCVQZ-PP, with core potentials. The valence is correlated, with any shells just under it, and the rest is frozen. It isn't extrapolated to a complete basis.", "thermal_terms": "An ideal gas at 1 bar, of rigid rotors with PBE0-D3(BJ)'s unscaled harmonic vibrations. The entropy of modes under about 100 cm⁻¹ is damped by Grimme's formula. Only one conformer counts, so entropies and free energies of floppy molecules are rough. All the methods share these terms, and the spin–orbit shift.", "charges_and_bond_orders": "Intrinsic charges and spin populations come from the DFT code's own form of intrinsic atomic orbitals, and bond orders are Wiberg–Mayer indices in similar orbitals.", "spin_orbit_coupling": "Only degenerate radicals' first-order lowering is counted, from their PBE0 orbitals, or for a free atom from the DFT code's built-in PBE atom."}, "check_against_measurements": "This reaction counts as unchecked, as the check had too few cases like it. On 36 measured main-group bond enthalpies (nearly all to H, halogens or alkyls, and none of them to Ga or In), ωB97M-V is off by a mean of 10 kJ/mol (3.1%), and passes the marks that were set beforehand.", "check_of_the_search": "Of 139 random reactions that were searched again, with 2.5 times the effort and other random starts, 0 of 263 species and 2 of 32 saddles came out over 4 kJ/mol lower. The largest fall in a barrier was 41 kJ/mol (13%). The reaction enthalpies moved by a mean of 0.1 kJ/mol (0.04%). That leaves out 1 whose repeat hadn't ended.", "products_less_reactants": {"enthalpy_at_298_K_kJ_per_mol": {"ωB97M-V": 352.9, "PBE0-D3(BJ)": 331.5, "r²SCAN-D4": 319.8, "ωB97M(2)": 355.6, "CCSD(T)": 348.5}, "agreement": "The 5 values agree on its sign. They span 36 kJ/mol, or 10% of ωB97M-V's.", "its_parts_kJ_per_mol": {"ωB97M-V electronic energy": 366.2, "spin–orbit shift": 0.0, "PBE0-D3(BJ) zero-point energy": -16.4, "heating to 298 K": 3.1}, "PBE0-D3(BJ)_entropy_at_298_K_J_per_mol_K": 189, "ωB97M-V_Gibbs_energy_at_1_bar_kJ_per_mol": {"298 K": 297, "500 K": 258, "700 K": 221}, "D3(BJ)_dispersion's_part_of_PBE0's_value_kJ_per_mol": 13.8}, "the_broken_bond_in_PBE0-D3(BJ)": {"ligand": "NMe2", "distances_Å": {"Si–N": 1.73}, "bond_order": 1.05, "relaxed_force_constant_N_per_m": 393, "ligand's_intrinsic_charge_e": -0.29, "ligand's_Bader_charge_e": -0.76, "electronic_energy_to_part_the_unrelaxed_fragments_kJ_per_mol": 352, "their_relaxation_afterwards_kJ_per_mol": {"the rest": -7, "the ligand": -3}}, "ceilings_on_the_rate": {"method": "A rough ceiling, as no path was searched: the equilibrium constant, times the rate at which the two products would rejoin if every collision of hard spheres 5 Å across did so, and at most kT/h. A barrier to rejoining, a change of spin or the need to line up makes the real rate lower, perhaps by powers of ten. It's the forward rate alone, in the high-pressure limit, so a small molecule at a reactor's pressure can be far slower, and a surface far faster. The rates aren't checked against measurements, and an error of 10 kJ/mol changes one 8-fold at 300 °C. The methods share their entropies, whose error can be tenfold too, and isn't in the spread.", "200 °C": {"log10_of_the_rate_per_s": {"ωB97M-V": -19.2, "PBE0-D3(BJ)": -16.8, "r²SCAN-D4": -15.5, "ωB97M(2)": -19.5, "CCSD(T)": -18.7}, "spread_across_methods_in_powers_of_ten": 4.0, "in_ωB97M-V": {"set_by": "the products' parting", "ΔH_kJ_per_mol": 352, "log10_of_the_prefactor_of_exp(−ΔH/RT)_per_s": 19.6}}, "300 °C": {"log10_of_the_rate_per_s": {"ωB97M-V": -12.4, "PBE0-D3(BJ)": -10.5, "r²SCAN-D4": -9.4, "ωB97M(2)": -12.7, "CCSD(T)": -12.0}, "spread_across_methods_in_powers_of_ten": 3.3, "in_ωB97M-V": {"set_by": "the products' parting", "ΔH_kJ_per_mol": 351, "log10_of_the_prefactor_of_exp(−ΔH/RT)_per_s": 19.5}}, "400 °C": {"log10_of_the_rate_per_s": {"ωB97M-V": -7.7, "PBE0-D3(BJ)": -6.1, "r²SCAN-D4": -5.2, "ωB97M(2)": -7.9, "CCSD(T)": -7.4}, "spread_across_methods_in_powers_of_ten": 2.8, "in_ωB97M-V": {"set_by": "the products' parting", "ΔH_kJ_per_mol": 350, "log10_of_the_prefactor_of_exp(−ΔH/RT)_per_s": 19.4}}}, "species": [{"species": "Si(NMe2)2", "name": "bis(dimethylamido)silicon", "formula": "C4H12N2Si", "spin": "singlet", "spins_tried": ["singlet", "triplet"], "starts_relaxed": {"by the learned potential": 38, "by DFT, until clearly higher": 2}, "in_PBE0-D3(BJ)": {"bonds_to_the_centre": [{"ligand": "NMe2", "count": 2, "distances_Å": {"Si–N": 1.73}, "bond_order": 1.05, "relaxed_force_constant_N_per_m": 393, "ligand's_intrinsic_charge_e": -0.29}], "angles_degrees": {"N–Si–N": [105]}, "centre's_charge_e": {"intrinsic": 0.58, "Bader": 1.51}, "dipole_moment_D": 2.01, "highest_filled_level_eV": -5.84, "orbital_gap_eV": 5.12, "zero_point_energy_kJ_per_mol": 435.8, "entropy_at_298_K_J_per_mol_K": 393, "strongest_harmonic_infrared_bands_[cm⁻¹,km/mol]": [[1003, 250], [1238, 85], [1314, 102], [2995, 354], [3038, 142]], "atoms_Å": "Si 0.000 0.000 0.000; C 2.450 -0.368 -1.462; N 1.207 0.315 -1.198; C 1.069 1.533 -1.964; H 3.286 0.340 -1.405; H 2.626 -1.150 -0.725; H 2.476 -0.820 -2.462; H 0.169 2.070 -1.654; H 0.981 1.327 -3.038; H 1.932 2.194 -1.820; C -0.442 -2.171 1.563; N 0.145 -1.691 0.332; C 0.626 -2.762 -0.507; H 0.307 -2.638 2.213; H -1.226 -2.913 1.367; H -0.888 -1.339 2.114; H -0.145 -3.535 -0.606; H 0.859 -2.396 -1.505; H 1.521 -3.247 -0.096"}}, {"species": "Si(NMe2)", "name": "(dimethylamido)silicon", "formula": "C2H6NSi", "spin": "doublet", "⟨S²⟩_in_ωB97M-V": 0.753, "spins_tried": ["doublet", "quartet"], "starts_relaxed": {"by the learned potential": 34, "by DFT, until clearly higher": 2}, "in_PBE0-D3(BJ)": {"bonds_to_the_centre": [{"ligand": "NMe2", "count": 1, "distances_Å": {"Si–N": 1.71}, "bond_order": 1.25, "relaxed_force_constant_N_per_m": 439, "ligand's_intrinsic_charge_e": -0.2}], "centre's_charge_e": {"intrinsic": 0.2, "Bader": 0.74}, "centre's_intrinsic_spin_population": 1.0, "dipole_moment_D": 2.33, "highest_filled_level_eV": -4.52, "orbital_gap_eV": 2.93, "zero_point_energy_kJ_per_mol": 216.7, "entropy_at_298_K_J_per_mol_K": 303, "strongest_harmonic_infrared_bands_[cm⁻¹,km/mol]": [[1020, 92], [1203, 30], [1485, 30], [3010, 132], [3061, 53]], "atoms_Å": "Si 0.000 0.000 0.000; C -0.305 -1.544 2.304; N 0.259 -1.378 0.978; C 1.065 -2.514 0.575; H -0.903 -0.673 2.567; H -0.944 -2.434 2.346; H 0.487 -1.665 3.051; H 1.900 -2.664 1.270; H 1.468 -2.350 -0.424; H 0.468 -3.432 0.567"}}, {"species": "NMe2", "name": "dimethylaminyl radical", "formula": "C2H6N", "smiles": "C[N]C", "spin": "doublet", "⟨S²⟩_in_ωB97M-V": 0.754}], "run_times": ["search over shapes, conformers and spins, with the learned potential OrbMol-v2, 3 runs (9 to 19 atoms): 11 to 59 s each on 4 vCPUs (AMD EPYC).", "PBE0-D3(BJ) relaxations and vibrations, in the DFT code (19 atoms): 41 s on 8 vCPUs (AMD EPYC).", "single points in four functionals, with PBE0's charges and bond orders, in the DFT code (19 atoms): 64 s on 8 vCPUs (AMD EPYC).", "PBE0-D3(BJ) relaxations and vibrations, in the DFT code, 2 runs (9 to 10 atoms): 16 to 97 s each on 4 vCPUs (AMD EPYC).", "single points in four functionals, with PBE0's charges and bond orders, in the DFT code, 2 runs (9 to 10 atoms): 31 to 70 s each on 4 vCPUs (AMD EPYC).", "CCSD(T) in a triple-zeta basis, and MP2 in a quadruple-zeta one, in the DFT code (19 atoms): 128 s on 16 vCPUs (AMD EPYC).", "CCSD(T) in a triple-zeta basis, and MP2 in a quadruple-zeta one, in the DFT code, 2 runs (9 to 10 atoms): 28 to 82 s each on 8 vCPUs (AMD EPYC).", "PBE0-D3(BJ) single points of the two unrelaxed fragments, in the DFT code (10 atoms): 8 s on 4 vCPUs (AMD EPYC)."]}